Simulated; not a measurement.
{"formula": "Cs3ErF6", "space_group": "C2/m", "property": "band gap", "method": {"name": "HSE06, without phonons or spin–orbit coupling", "program": "our DFT code"}, "notes": ["Real 4f levels can lie within the gap, and absorb light below it.", "Coordinates of k are in the reciprocal axes of the conventional cell.", "The remaining notes are on the crystal's structure and ground state.", "Er is calculated as trivalent, with its 4f electrons held in the core, so their moment and levels are left out. Its PAW file is pslibrary's, regenerated with an added f projector that was set by agreement with VASP."], "caution": "The crystal's structure or ground state is in some doubt; see the notes after the results.", "values": {"band_gap_eV": 8.16, "gap_type": "indirect", "valence_top_at": "zone-boundary point k = (0, 0, 0.5)", "conduction_bottom_at": "Γ", "least_direct_gap_eV": 8.27, "least_direct_gap_at": "Γ"}, "structure": {"cell": {"a": 11.738, "b": 6.801, "c": 7.06, "beta": 123.7}, "sites": [["Cs", "2a", 0, 0, 0], ["Cs", "4i", 0.2439, 0, 0.7329], ["Er", "2d", 0, 0.5, 0.5], ["F", "4i", 0.2957, 0, 0.1976], ["F", "8j", 0.0595, 0.2781, 0.3546]], "relaxed_in": "r²SCAN", "starting_structure": "a calculated one from the Alexandria database"}, "ground_state": {"method": "r²SCAN", "program": "our DFT code", "energy_above_hull_meV_per_atom": 0, "band_gap_eV": 6.96, "magnetic_order_without_4f_moments": "none"}, "notes_on_the_results": {"notes": ["The remaining notes are on the crystal's structure and ground state.", "Learned potentials relaxed some other structures of this formula and put them higher, and DFT didn't calculate them, so one may still be lower."], "on_the_method": {"known_error": "In our tests on 19 halides to which it gave over 6 eV, HSE06 was 2 eV narrower than the measured gap on average."}}, "run_times": {"this_property": ["Our DFT code, HSE06 single point with band energies (10 atoms, 3×3×3 k-mesh, bands at 6 k-points): 70 s on 16 vCPUs (Intel Xeon)."]}}